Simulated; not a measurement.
{"formula": "BaCa", "space_group": "Fd-3m", "property": "Bader charges", "method": {"name": "r²SCAN, with Bader's analysis of the density", "program": "our DFT code", "known_error": "In our tests on over 100 crystals, our DFT code's and VASP's mean charges of an element differed by 0.01 e in the median, and by about 0.3 e at most, in perchlorates, where our DFT code's match a calculation with all the electrons."}, "notes": ["A Bader charge is not an oxidation state: in a salt it's usually smaller, and in an alloy it also counts how the atoms share the space.", "Our own script averages the atoms' charges, and gives any maximum of the density on a bond between two like atoms of a non-metal or metalloid to those atoms.", "Electrons between the atoms, as in an electride, count as an atom's unless the density has a maximum there."], "caution": "Some of these results are doubtful; see the notes after them.", "structure": {"origin_choice": 2, "cell": {"a": 9.407}, "sites": [["Ba", "8a", 0.125, 0.125, 0.125], ["Ca", "8b", 0.375, 0.375, 0.375]], "relaxed_in": "r²SCAN", "starting_structure": "a calculated one from the Alexandria database"}, "values": {"mean_charges_e": {"Ba": 0.48, "Ca": null}, "mean_basin_volumes_Å3": {"Ba": 46.9, "Ca": 51.9}, "electrons_outside_the_atoms_per_formula_unit": null}, "ground_state": {"method": "r²SCAN", "program": "our DFT code", "energy_above_hull_meV_per_atom": 12, "magnetic_order": "none"}, "notes_on_the_results": {"notes": ["The density has maxima away from the nuclei, whose 0.25 electrons per formula unit belong to no atom.", "Some are so faint that a small change of the density could remove them. Ca has −0.22 e with them and about −0.48 without, so its charge is not settled.", "The basins leave out 5% of the cell, where the density is under 0.001 electrons per bohr³ or belongs to no atom."]}, "run_times": {"this_property": ["Our DFT code, r²SCAN single point with Bader charges (4 atoms, 1,024 k-points): 12 s on 4 vCPUs (AMD EPYC)."]}}